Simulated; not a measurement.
{"formula": "Zn2VN3", "space_group": "Cmc2_1", "property": "point defect", "of": {"defect": "interstitial N"}, "method": {"name": "r²SCAN supercell at one k-point, searched from several starting structures in PBEsol, relaxed in VASP, given its energies by single points in our DFT code, corrected for its size, and set against HSE06's band edges", "program": "VASP 6.6.1 for the supercells' structures, with our DFT code for their energies, our DFT code for the band edges and the permittivity, and pydefect 0.10.1 for the correction", "known_error": "This sort of defect wasn't checked systematically, but donors' levels deeper than 0.1 eV were 0.4 eV from measured ones on average, and anion vacancies' 0.6 eV; formation energies were 0.5 eV off for Schottky and Frenkel pairs, nearly all in halides, and a like calculation of neutral oxygen vacancies was 0.8 eV off. All those tests but the oxygen vacancies' had VASP's energies for the supercells, and not our DFT code's. The cells weren't relaxed again in our DFT code, which would usually change the energies only slightly. A capture's relaxation and emission peak are more sensitive to that."}, "notes": ["Charges from +3 to −3 were calculated, in a supercell of 72 atoms whose images lie 9.5 Å apart. There, at one mean-value k-point, away from Γ, VASP relaxed 26 defect structures with PBEsol, and then, with r²SCAN, the best at each charge that the defect held. A relaxation stops, often at its first step in the second functional, once it is predicted to gain under 4 meV more in the first or 8 meV in the second, and that gain is counted. One that runs out of steps may have up to 50 meV left. The size correction (after Kumagai and Oba) uses a static permittivity of 14.6 to 17.3 by axis.", "Each charge's spin was chosen at a k-point that splits degenerate levels, and in PBEsol unless another came close there, so a higher one may be the true one. Only its likeliest places were calculated, so a lower one may have been missed. Only the nearest neighbours are listed, so longer bonds may be left out.", "The remaining notes are on the crystal's structure and ground state.", "The gap in r²SCAN is typically 20 to 30% too narrow, by our tests."], "caution": "Some of these results are doubtful; see the notes after them.", "structure": {"cell": {"a": 9.475, "b": 5.555, "c": 5.225}, "sites": [["Zn", "8b", 0.1665, 0.1642, 0], ["V", "4a", 0, 0.337, 0.4885], ["N", "4a", 0, 0.3548, 0.8453], ["N", "8b", 0.1524, 0.1803, 0.3869]], "relaxed_in": "r²SCAN", "starting_structure": "a calculated one from the Materials Project"}, "values": {"host_band_gap_eV": 2.35, "stable_charges": [2, 1, 0, -1], "transition_levels": [{"charges": "+2/+1", "above_valence_band_eV": 0.59, "below_conduction_band_eV": 1.76}, {"charges": "+1/0", "above_valence_band_eV": 1.48, "below_conduction_band_eV": 0.86}, {"charges": "0/-1", "above_valence_band_eV": 1.84, "below_conduction_band_eV": 0.5}], "formation_energy_with_fermi_level_at_valence_band_top_eV": {"+3": 1.33, "+2": 1.02, "+1": 1.6, "0": 3.09, "-1": 4.93}, "formation_energy_with_fermi_level_in_mid_gap_eV": 2.78, "growth_for_these_energies": {"chemical_potentials_from_elements_at_0_K_eV": {"N": -0.43}, "in_equilibrium_with": ["elemental Zn", "solid VN from the Materials Project"]}, "unpaired_electrons": {"+2": 1, "+1": 0, "0": 1, "-1": 0}, "capture_of_a_carrier": {"charge_before": 0, "captures": "hole", "zero_phonon_line_eV": 1.48, "relaxation_energy_eV": 0.62, "mean_phonon_energy_meV": null, "huang_rhys_factor": null, "classical_barrier_to_nonradiative_capture_eV": null, "emission_peak_if_radiative_eV": 0.86, "emission_width_at_300_K_eV": 0.55}}, "ground_state": {"method": "r²SCAN", "program": "our DFT code", "energy_above_hull_meV_per_atom": 0, "magnetic_order": "none"}, "notes_on_the_results": {"notes": ["Aligned by the mean electrostatic potential, HSE06's valence-band top lies 0.55 eV below r²SCAN's, and its conduction-band bottom 0.35 eV above r²SCAN's, whose gap is 1.44 eV with the supercell's settings. Unless it is said below, a deep level stays put while those edges move, so its depth changes by that edge's shift.", "The formation energies and levels are from single points in our DFT code with r²SCAN, at the same k-point, on the structures that VASP relaxed: the perfect cell's and the defect's at charges of +3, +2, +1, 0, −1 and −3. The elements' energies are our DFT code's too, as the chemical potentials are. The structures, the spins, the orbitals that decide which states count and the relaxation that follows a capture are VASP's. So are r²SCAN's own gap and band edges above.", "At a charge of −1, it has 1 N at 1.35 Å. At a charge of 0, with one unpaired electron and 52% of the atoms' spin on two N, it has 1 N at 1.31 Å. At a charge of +1, it has 1 N at 1.22 Å. At a charge of +2, with one unpaired electron and 73% of the atoms' spin on one V and three N, it has 1 N at 1.18 Å.", "At a charge of +3 it or the atoms near it can rearrange, but the best such structure that was found misses being stable by 0.31 eV where it comes nearest: it has 1 N at 1.12 Å, and one V atom has moved 0.9 Å away from it.", "By these energies the crystal can't form from N₂ at 1000 K and 1 bar (−1.03 eV for N), so the growth that needs the least of that gas is taken, whether or not it is the best. From its element at 0 K, whatever else that would form, it costs 0.43 eV less.", "At a charge of 0 the defect can capture a hole from the valence-band top, which frees 1.48 eV. The atoms then rearrange, by 21.1 amu^½ Å in mass-weighted distance, and give 0.62 eV to phonons, so the emission peaks at 0.86 eV. Of that relaxation, 0.11 eV is the correction for the cell's size, mostly for the ions' polarisation beyond it. The motion and its forces are only those within the cell. An atom moves by 1.5 Å or more, so that distance is too long if a like site lies nearer. By the forces that set off that motion, the phonons' mean energy is 80 meV, and so the Huang–Rhys factor is 7.8. That makes the band 0.53 eV wide at half its height in the cold, and 0.55 eV at 300 K. The two states' parabolas cross 0.30 eV up, which is the classical barrier to capture without light. Any error in HSE06's gap passes into these energies. One pair of parabolas doesn't describe so long a move, so the phonons' energy, the Huang–Rhys factor and the barrier can't be trusted. In our tests in GaN, this method's emission peaks were 0.15 to 0.9 eV too low.", "With the Fermi level at the valence-band top, the formation energy is 11.54 eV at a charge of −3. By these runs that charge is never stable, and in a larger cell the defect may not keep it."]}, "run_times": {"this_property": ["Our DFT code, r²SCAN single point (12 atoms, 72 k-points): 14 s on 4 vCPUs (Intel Xeon).", "Our DFT code, HSE06 single point with band energies (12 atoms, 5×5×5 k-mesh, bands at 5 k-points): 86 s on 16 vCPUs (AMD EPYC).", "Our DFT code, r²SCAN single point with band energies (12 atoms, 126 k-points, bands at 4 k-points): 11 s on 4 vCPUs (Intel Xeon 6975P-C).", "Our DFT code, r²SCAN DFPT Γ-point phonons, permittivity and Born charges with their ground state (12 atoms, 5×5×5 k-mesh, further k-points of its own for the field's response): 2.1 min on 4 vCPUs (Intel Xeon 6975P-C).", "pydefect, finite-size charge corrections, 32 runs: 2 to 3 s each on 4 vCPUs, summing to 69 s.", "Our DFT code, r²SCAN single point, 7 runs (1 k-point): from 16 s (72 atoms) to 46 s (73 atoms, spin-polarised, charged cell) on 4 vCPUs (Intel Xeon), summing to 3.2 min.", "Its runs, timed or not, include those on the perfect crystal, and any on an element, but not those behind its hull of competing phases."]}}